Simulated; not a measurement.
{"formula": "LiGaGe", "space_group": "P6_3mc", "property": "plasma frequency and Fermi velocity", "method": {"name": "r²SCAN", "program": "The DFT code and BoltzTraP2 26.3.1", "known_error": "In our tests on 28 metals, its plasma frequencies missed the measured ones by 13% in the median and were mostly too high, most of all in the magnets Fe and FeSn, at 1.7 and 2.6 times the measured."}, "notes": ["The remaining notes are on the crystal's structure and ground state.", "A real form can lie above another if it is made at high pressure or temperature. DFT can also misrank two forms, as r²SCAN puts rutile above anatase, and hcp Co above bcc."], "caution": "Some of these results are doubtful; see the notes after them.", "values": {"plasma_frequency_eV": null, "rms_fermi_velocity_1e5_m_per_s": null, "resistivity_times_mean_free_path_1e-16_ohm_m2": null}, "structure": {"cell": {"a": 4.171, "c": 6.792}, "sites": [["Li", "2a", 0, 0, 0], ["Ga", "2b", "1/3", "2/3", 0.2009], ["Ge", "2b", "1/3", "2/3", 0.8164]], "relaxed_in": "r²SCAN", "starting_structure": "a measured one from the Crystallography Open Database"}, "ground_state": {"method": "r²SCAN", "program": "dft", "energy_above_hull_meV_per_atom": 9, "magnetic_order": "none"}, "notes_on_the_results": {"notes": ["BoltzTraP2 interpolated the bands from 2576 irreducible k-points. The sums over the Fermi surface are at 300 K, without spin–orbit coupling. The plasma frequency is Drude's, unscreened. All electrons are taken to have one mean free path λ, which isn't calculated. Correlations that make electrons heavier are left out. The figures below failed a check, so they are only a guide, and aren't given as values.", "The plasma frequency is 0.36 eV in the ab plane and 0.49 along c, with a root mean square of 0.40. The root-mean-square velocity is 3.75 × 10⁵ m/s. On their own k-mesh, these sums have 0.008 states per eV and atom at the Fermi level.", "The resistivity times λ is 1400 × 10⁻¹⁶ Ω m² in the ab plane and 1100 along c, with a harmonic mean of 1300. A product of over 999 isn't given as a value, since it is only rough, and the k-mesh's noise can make it far too low.", "With under 0.02 states per eV and atom at the Fermi level the sums are unsure, since the k-meshes may miss or misjudge such small pockets of carriers.", "The remaining notes are on the crystal's structure and ground state.", "The crystal lies 9 meV per atom above another structure of this formula, one built by analogy with a form of LiAlGe, in space group F-43m.", "The ground state's bands, in r²SCAN, touch or overlap only slightly, and that functional can close a real gap."]}, "run_times": {"this_property": ["r²SCAN single point with band energies, 6 runs (6 atoms, 600 k-points): from 12 s (bands at 64 k-points) to 37 s (bands at 320 k-points) on 4 vCPUs (AMD EPYC), summing to 2.2 min.", "r²SCAN single point with band energies, 3 runs (6 atoms, 600 k-points): from 11 s (bands at 416 k-points) to 23 s (bands at 2,576 k-points) on 16 vCPUs (AMD EPYC), summing to 46 s.", "BoltzTraP2, band interpolation and Boltzmann transport, 5 runs (6 atoms, 5 bands): from 7 s (64 irreducible k-points) to 66 s (2,576 irreducible k-points) on 4 vCPUs (AMD EPYC), summing to 99 s.", "Together these used 28 vCPU-minutes."]}}